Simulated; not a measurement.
{"formula": "BaTa5O8", "space_group": "P4/m", "property": "electric field gradients and quadrupole couplings", "method": {"name": "r²SCAN", "program": "dft", "known_error": "In our tests on 74 crystals, 83 quadrupole couplings of various elements lay typically 10% from the measured ones, and within 25% four times in five, though small ones can be far off."}, "notes": ["The gradients are for atoms at rest. Vzz is the tensor's principal value of largest size. A coupling is the size of eQVzz/h, for the isotope's tabulated quadrupole moment Q (Stone, IAEA, INDC(NDS)-0833, 2021). A site's number counts its element's sites in the structure's order.", "Spin–orbit coupling is left out, which can move the gradients at and beside Ta. In our tests it moved some heavy elements' by next to nothing, and Bi's in Bi₂Se₃ by over half."], "caution": "Some of these results are doubtful; see the notes after them.", "values": {"sites": {"Ba": {"Vzz_1e21_V_per_m2": 6.22, "asymmetry": 0.0, "isotope": "137Ba", "quadrupole_coupling_size_MHz": 35.5, "highest_NQR_line_MHz": 17.8}, "Ta1": {"Vzz_1e21_V_per_m2": -45.8, "asymmetry": 0.0, "isotope": "181Ta", "quadrupole_coupling_size_MHz": 3511, "highest_NQR_line_MHz": 752}, "Ta2": {"Vzz_1e21_V_per_m2": -12.5, "asymmetry": 0.55, "isotope": "181Ta", "quadrupole_coupling_size_MHz": 959, "highest_NQR_line_MHz": 199}, "O1": {"Vzz_1e21_V_per_m2": -1.97, "asymmetry": 0.41, "Vzz_axis": "at right angles to c", "isotope": "17O", "quadrupole_coupling_size_MHz": 1.22, "highest_NQR_line_MHz": 0.356}, "O2": {"Vzz_1e21_V_per_m2": -3.07, "asymmetry": 0.84, "Vzz_axis": "along c", "isotope": "17O", "quadrupole_coupling_size_MHz": 1.9, "highest_NQR_line_MHz": 0.516}}}, "structure": {"cell": {"a": 6.615, "c": 4.105}, "sites": [["Ba", "1a", 0, 0, 0], ["Ta", "1c", 0.5, 0.5, 0], ["Ta", "4k", 0.2149, 0.4, 0.5], ["O", "4j", 0.2026, 0.3848, 0], ["O", "4k", 0.0966, 0.6962, 0.5]], "relaxed_in": "r²SCAN", "starting_structure": "a guess, made by putting other elements into another crystal's structure, and relaxing or resizing it with learned potentials"}, "ground_state": {"method": "r²SCAN", "program": "dft", "energy_above_hull_meV_per_atom": 5, "magnetic_order": "none"}, "notes_on_the_results": {"notes": ["By Löwdin's projections, O1's p orbital along the axis of Vzz holds 1.68 electrons, and the two across it 1.63 each on average; O2's p orbital along the axis of Vzz holds 1.71 electrons, and the two across it 1.63 each on average. These counts move charge from anions to cations, so they compare only between sites with like neighbours, and to about 0.03 electron. In our tests an imbalance of under 0.2 electron followed the gradient poorly.", "At Ba, Ta1 and Ta2, a coarser mesh of k-points may change the gradient by up to a quarter, or by 0.04 × 10²¹ V/m² where it is small.", "Where the asymmetry is near 1, Vzz's sign and axis say little."]}, "run_times": {"this_property": ["r²SCAN single point with electric field gradients, 2 runs (14 atoms): 7 s (504 k-points) and 12 s (1,000 k-points) on 16 vCPUs (AMD EPYC).", "r²SCAN single point (14 atoms, 504 k-points): 10 s on 16 vCPUs (AMD EPYC).", "Together these used 7.7 vCPU-minutes."]}}